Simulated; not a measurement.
{"formula": "AgTaO3", "space_group": "P4/mbm", "property": "orbital make-up of the electronic states", "method": {"name": "r²SCAN, with Löwdin's projections of the states", "program": "our DFT code", "known_error": "In our tests on 61 crystals, our DFT code and VASP agreed within 0.05 eV on a centre and 1 point on a share nine times in ten, but another choice of orbitals often changes a share by 10 to 60% of itself, and typically moves a centre by 0.1 eV, or by 0.3 for an early metal's d and 0.7 for a metal's p."}, "notes": ["Our DFT code projects the states on free atoms' orbitals, made orthogonal by Löwdin's method, and our own script averages over energy, so counts and shares are approximate.", "A shell's centre is the mean energy of the middle 80% of its filled states, over all its element's atoms, and its marks are the means around their 10% and 90% points. Its count includes its share of the bonds, so a formally empty shell has one too.", "What a shell has below the lowest energy that is counted, as in the 2s bands of N, O and F, is left out, so its count can be short.", "Energies are from the valence-band top, and states are counted down to −12 eV. A shell may have gaps between its marks, so its centre is a mean and needn't be a level. Weight in a distant band can pull a mark far out, and the centre too.", "The shares of the highest filled and the lowest empty state are means over any states that are degenerate with them. Those within 0.3 eV can differ, since a flatter band nearby can outweigh that state.", "The rest of the states lies in shells that aren't named, such as most elements' outer s, or in no orbital, as between the atoms. Most metals' empty p shells aren't projected on, so their neighbours' counts and shares take in part of that weight.", "These states are calculated without spin–orbit coupling, which would split Ta 5d.", "The remaining notes are on the crystal's structure and ground state.", "r²SCAN puts Cu's and Ag's filled d levels too high, so such a compound's gap is typically 0.8 to 1.5 eV too narrow, and can close."], "structure": {"cell": {"a": 5.537, "c": 3.963}, "sites": [["Ag", "2c", 0, 0.5, 0.5], ["Ta", "2a", 0, 0, 0], ["O", "2b", 0, 0, 0.5], ["O", "4g", 0.2044, 0.7044, 0]], "relaxed_in": "r²SCAN", "starting_structure": "a calculated one from the Open Quantum Materials Database"}, "values": {"filled_shells": {"Ag 4d": {"electrons_per_atom": 9.9, "centre_eV": -1.5, "lower_mark_eV": -3.2, "upper_mark_eV": -0.4}, "Ta 5d": {"electrons_per_atom": 2.3, "centre_eV": -4.76, "lower_mark_eV": -6.2, "upper_mark_eV": -2.2}, "O 2p": {"electrons_per_atom": 4.9, "centre_eV": -3.31, "lower_mark_eV": -5.7, "upper_mark_eV": -0.7}}, "shares_within_0.3_eV_of_the_valence_band_top_percent": {"Ag 4d": 54, "O 2p": 43, "Ta 5d": 2, "the rest": 1}, "shares_within_0.3_eV_of_the_conduction_band_bottom_percent": {"Ta 5d": 94, "O 2p": 3, "Ag 4d": 2, "the rest": 1}, "shares_of_the_highest_filled_state_percent": {"Ag 4d": 55, "O 2p": 44, "the rest": 1}, "shares_of_the_lowest_empty_state_percent": {"Ta 5d": 100}}, "ground_state": {"method": "r²SCAN", "program": "our DFT code", "energy_above_hull_meV_per_atom": 2, "magnetic_order": "none"}, "run_times": {"this_property": ["Our DFT code, r²SCAN single point with density of states (10 atoms, 175 k-points, 1,400-point k-mesh for the density of states): 6 s on 16 vCPUs (AMD EPYC)."]}}